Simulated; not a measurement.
{"formula": "Fe2VSn", "space_group": "Fm-3m", "property": "magnetocrystalline anisotropy and orbital moments", "method": {"name": "r²SCAN with spin–orbit coupling, in the projected form, by second variation, summed by tetrahedra", "program": "dft", "known_error": "On 20 ferromagnetic metals in our tests, given their measured structures and orders, it had the measured easy direction for 16 and the anisotropy constant within a factor of two for 10, but another order can reverse its sign. r²SCAN has no unique form for spins that can tilt. On 60 random magnets with small cells, in the DFT code but with smearing, older PAW data and coarser k-meshes, the spin–orbit part in its multicollinear form, which we trust less, differed from the projected form's by a median of 21%, and had the other sign for 6. In the projected form, second variation came within 10% of self-consistent runs for 56 of the 58 of those that had both."}, "notes": ["The anisotropy is for 0 K, and includes the dipolar energy. We haven't tested the orbital moments against measurements.", "The remaining notes are on the crystal's structure and ground state.", "r²SCAN puts the magnetic metals Cr, Fe and Co too low in energy beside many of their compounds, so one that has been made can seem unstable, most of all where that element is among its competing phases. r²SCAN puts grey tin, the reference for Sn, about 0.1 eV per atom too far below white tin, the metal (against the real difference in Mehl et al., arXiv:2010.07168). So a metal's formation energy can be about 0.1 eV too high for each Sn atom, as our fit to measured intermetallics also finds, with a wide scatter. That changes its energy above the hull only where elemental Sn is a competing phase.", "r²SCAN can give a metal moments that are too large, or that the real one lacks, and can choose the wrong order."], "caution": "The crystal's structure or ground state is in some doubt; see the notes after the results.", "structure": {"cell": {"a": 6.038}, "sites": [["Fe", "8c", 0.25, 0.25, 0.25], ["V", "4a", 0, 0, 0], ["Sn", "4b", 0.5, 0.5, 0.5]], "relaxed_in": "r²SCAN", "starting_structure": "a measured one from the Crystallography Open Database"}, "values": {"anisotropy_constant_MJ_per_m3": -0.11, "anisotropy_energy_meV_per_magnetic_atom": -0.019, "easy_plane_at_right_angles_to": "c", "direction_is_clear_of_the_k_point_error": true, "orbital_moments_μB": {"spins along c": {"Fe": 0.05}, "spins along a": {"Fe": 0.053}}}, "ground_state": {"method": "r²SCAN", "program": "dft", "energy_above_hull_meV_per_atom": 142, "magnetic_order": "antiferromagnetic"}, "notes_on_the_results": {"notes": ["In the calculated order, spins are opposed in 1/3 of the Fe–Fe pairs at 3.02 Å and in 2/3 at 4.27 Å. The real crystal's pattern can be another.", "Spin–orbit coupling is added to the collinear state by second variation. In r²SCAN the spin moments within atomic spheres are Fe ±2.20 μB.", "The spins lie in the plane at right angles to c. Along c they cost 0.0190 meV per magnetic atom more, so K = −0.111 MJ/m³, to within about 0.027 from the k-points and how they are summed. The order has less symmetry than the crystal, and this is for the domain whose spins are reversed by the shortest step along [011] and kept by that along [110].", "In meV per magnetic atom, the energy along a less that along c is made of +0.032 from spin–orbit coupling in second variation with smearing, +0.004 from removing the smearing and −0.055 from the dipolar fields between the atoms (without a sample's shape). Half the change in each element's spin–orbit energy is Fe −0.024, V +0.016, Sn +0.036. That splits what two elements cause together equally between them, and would add up to the first part if second order were exact.", "Orbital moments are means over a site's atoms, projected on orthogonalised (Löwdin) atomic orbitals, in second variation, and positive where parallel to the atom's spin.", "The dipolar part is summed over the spin density of the run without spin–orbit coupling. It leaves out each atom's field on itself, taking an atom to be all the points that lie nearest to it. With touching spheres as the atoms, it would be −0.053 meV per magnetic atom, in place of −0.055.", "In its projected form, r²SCAN sees the spin density only along the direction that is being tested, so a tilt of the spins away from that direction has no exchange field.", "The finest k-mesh has 3,456 points. The directions' energies are summed on it by tetrahedra, which have no smearing but converge more slowly with the k-mesh. The density, the spin and orbital moments and the elements' shares have a Gaussian smearing of 0.1 eV. The PAW data and the cutoff, of 561 eV, are the defaults of the DFT code.", "The remaining notes are on the crystal's structure and ground state.", "In its magnetic order, a distortion strains the crystal by up to 1.8%, which is averaged out in the structure that is given."]}, "run_times": {"this_property": ["r²SCAN single point (8 atoms, 432 k-points, spin-polarised): 17 s on 4 vCPUs (Intel Xeon).", "NumPy and SciPy, dipolar sum over the spin density: 4 s on 4 vCPUs (Intel Xeon).", "r²SCAN single point with force-theorem magnetic anisotropy, continued from the converged state (8 atoms, 432 k-points, 3,456-point k-mesh for the non-self-consistent bands, spin-polarised): 1.9 min on 4 vCPUs (Intel Xeon).", "Together these used 8.9 vCPU-minutes."]}}